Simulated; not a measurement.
{"formula": "Cs3Na2PuBr9", "space_group": "P-3m1", "property": "band gap", "method": {"name": "HSE06, without phonons or spin–orbit coupling", "program": "dft", "known_error": "We have no test on such magnets, and in our tests on four magnetic dioxides of actinides HSE06 missed the measured gap by 0.3 eV on average."}, "notes": ["Whether the gap is direct is judged in the zone of the magnetic cell, which is twice as large as the crystal's primitive cell and folds its bands.", "HSE06 with spin–orbit coupling isn't set up here for magnets.", "Spin–orbit coupling, which is left out, splits a partly filled f shell, and may change this gap markedly.", "The remaining notes are on the crystal's structure and ground state.", "A partly filled 5f shell has several states in r²SCAN, and a calculation can end in one that is up to 0.1 eV per atom above the lowest, with another gap and another ranking of the magnetic orders.", "r²SCAN puts the filled 5f levels of plutonium too high and the empty ones too low, so the real gap may be much wider than r²SCAN's, as it was by 1.5 to 2 eV in our tests of three dioxides.", "The ground state's two gaps alone don't show whether spin–orbit coupling has inverted the bands.", "r²SCAN+rVV10 can choose the wrong magnetic order, or give one to a crystal that really has none."], "caution": "The crystal's structure or ground state is in some doubt; see the notes after the results.", "values": {"band_gap_eV": 0.96, "gap_type": "direct", "least_direct_gap_eV": 0.96, "band_gap_with_spin_orbit_eV": null}, "structure": {"cell": {"a": 7.929, "c": 9.895}, "sites": [["Cs", "1a", 0, 0, 0], ["Cs", "2d", "1/3", "2/3", 0.2844], ["Na", "2d", "1/3", "2/3", 0.8484], ["Pu", "1b", 0, 0, 0.5], ["Br", "3e", 0.5, 0, 0], ["Br", "6i", 0.1628, 0.8372, 0.6617]], "relaxed_in": "r²SCAN+rVV10", "starting_structure": "a calculated one from the Alexandria database"}, "ground_state": {"method": "r²SCAN+rVV10", "program": "dft", "energy_above_hull_meV_per_atom": 46, "band_gap_eV": 0.14, "band_gap_with_spin_orbit_eV": 0.19, "magnetic_order": "antiferromagnetic", "kind_of_order_is_decided_in_this_method": false}, "notes_on_the_results": {"notes": ["The remaining notes are on the crystal's structure and ground state.", "The ground state's moments on plutonium are the spins alone, without the orbital moments that spin–orbit coupling brings. The real moments on plutonium, and their order, may be quite different, or they may vanish.", "The magnetic order is undecided, since the lowest states are too close to rank with confidence. The spins lie 7.9 Å or more apart and hardly couple, so they would be paramagnetic at all but the lowest temperatures."]}, "run_times": {"this_property": ["HSE06 single point with band energies, 3 runs (30 atoms, 9 k-points, bands at 5 k-points, spin-polarised): 38 to 62 min each on 32 vCPUs (Intel Xeon), summing to 2.3 h.", "PBEsol+U single point, 2 runs (30 atoms, 4 k-points, spin-polarised): 73 s to 1.9 min each on 4 vCPUs (Intel Xeon).", "PBEsol+U single point (30 atoms, 4 k-points, spin-polarised): 2.3 min on 16 vCPUs (Intel Xeon).", "PBEsol+U search for the lowest filling of the orbitals (30 atoms, 4 k-points, spin-polarised, light settings): 18 min on 4 vCPUs (Intel Xeon).", "Together these used 77 vCPU-hours."]}}